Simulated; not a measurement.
{"material": "amorphous Zr₁O₁.₄₅N₀.₃₆ on InGaSb₂", "family": "amorphous insulators on silicon, germanium and other cubic channels", "design": {"channel": "InGaSb2", "host": "Zr", "guest": null, "share": 0.4, "nitrogen": 0.2}, "what": "one periodic stack of amorphous Zr₁O₁.₄₅N₀.₃₆ and InGaSb₂(001), with two interfaces", "formula": "Ga24In24Zr59N24O94Sb40", "method": "A stack is periodic, with two abrupt interfaces on InGaSb₂(001), and has no native oxide, interlayer, hydrogen or fixed charge. Both of the channel's faces end in Ga and In. The insulator has just enough extra anions to take the electrons of the faces' cut bonds. The channel is an unstrained, ordered cell of eight atoms, and not a random alloy. The insulator was melted and quenched between the faces by the learned potential PET-MAD, with every mass set to 25 u, under restraints that keep the channel whole, its back bonds free of anions, the anions apart and the film unpolarised. Then r²SCAN relaxed it for up to about eight steps at one k-point, with the channel's inner planes held, and lined up the two sides by the potentials at their atoms. The insulator's edges are medians over 6 cells of the glass alone, which PET-MAD quenched and r²SCAN relaxed. They are from PBE0 with 1/ε∞ of exact exchange, in one snapshot of PET-MAD's zero-point and 300 K vibrations. The channel's edges are HSE06's at r²SCAN's lattice, with the valence edge raised as spin–orbit coupling raises r²SCAN's. The code is our DFT code, but for the channel's lattice and spin–orbit shift and the glass's ε∞, which are VASP's.", "check_against_measurements": {"summary": "This method failed its check, against internal photoemission from one group on 12 channels and photoemission from seven groups on silicon. Between channels, a change in the insulator's conduction edge over the channel's valence edge was 0.68 eV off (root mean square), where 0.5 was allowed and predicting no change gives 0.70. A change of insulator was 0.69 eV off for electrons, against 0.64, and 0.87 for holes, against 0.92. Without silica, both were about twice as far off as predicting no change. Against internal photoemission, the conduction edges of insulators other than silica lay 0.5 eV too low on silicon, on average, and 0.5 eV too high on germanium. Barriers for holes were 0.7 eV too high on average, and Al₂O₃'s and HfO₂'s on silicon 0.9 to 2.3 eV too high. Nine of the alloy channels weren't compared, SiGe among them. The channel's gap, which the barrier for electrons subtracts, is unchecked, as are the density, the permittivity and the bonds.", "properties": {}}, "caveats": ["The potential feels no long-range field, and it sets where the ions near the interface end up, and so the interface's dipole. Melting eight pairs again in r²SCAN moved their mean barriers by up to 0.7 eV, and the standard errors leave that out.", "A stack has a gap if r²SCAN gives it over 0.3 eV at its one k-point. The others are averaged in, and the mean is unsound if they are the majority.", "By our own rule, a cell is partly crystallised if its cations' strongest Bragg peak is over half a perfect crystal's. Glassy ones have 0.15 to 0.4 of it, and some lie between.", "The hybrid's gaps of these glasses can miss those of real films by about 2 eV either way. Silica's is 9.9 eV against a measured 8.9 (Afanas'ev and Stesmans, 2000)."], "caution": "Some of these results are doubtful; see the notes after them.", "this_stack": {"electron_barrier_ev": 1.987, "hole_barrier_ev": 2.032, "r2scan_gap_at_one_k_point_ev": 1.034}, "mean_of_all_stacks": {"electron_barrier_ev": 2.057, "hole_barrier_ev": 1.962, "percent_with_a_gap": 100.0}, "partly_crystallised": false, "strongest_bragg_peak_of_the_cations": 0.216, "mean_atom_of_the_channel_faces": {"bonds_to_insulator_anions": 1.938, "bonds_to_insulator_cations": 0.188, "bonds_along_the_face": 0.0, "share_with_under_four_bonds": 0.25}, "largest_force_left_ev_angstrom": 0.074, "quench_ps": 13.8, "structure_from_learned_potential": {"lattice_angstrom": [[12.697, 0.0, 0.0], [0.0, 12.697, 0.0], [0.0, 0.0, 33.333]], "sites_fractional": [["Ga", 0.931, 0.0508, 0.4912], ["In", 0.2744, 0.246, 0.456], ["Ga", 0.0012, 0.4688, 0.4806], ["In", 0.2156, 0.7545, 0.4572], ["Ga", 0.5232, 0.9775, 0.4809], ["In", 0.7495, 0.2848, 0.475], ["Ga", 0.4771, 0.4582, 0.477], ["In", 0.8067, 0.7806, 0.4941], ["Sb", 0.1165, 0.3712, 0.4255], ["Sb", 0.4164, 0.11, 0.4234], ["Sb", 0.0972, 0.9163, 0.4285], ["Sb", 0.3833, 0.6217, 0.4336], ["Sb", 0.6109, 0.3849, 0.4232], ["Sb", 0.8668, 0.1427, 0.4262], ["Sb", 0.6333, 0.8504, 0.4345], ["Sb", 0.9001, 0.6285, 0.4382], ["Ga", 0.9997, 0.25, 0.3792], ["In", 0.2555, 0.0039, 0.3809], ["Ga", 0.0074, 0.7598, 0.3838], ["In", 0.2522, 0.5037, 0.3811], ["Ga", 0.5032, 0.251, 0.3777], ["In", 0.742, 0.9924, 0.3831], ["Ga", 0.5017, 0.7488, 0.3834], ["In", 0.7613, 0.5165, 0.3834], ["Sb", 0.1164, 0.125, 0.3333], ["Sb", 0.3836, 0.375, 0.3333], ["Sb", 0.1164, 0.625, 0.3333], ["Sb", 0.3836, 0.875, 0.3333], ["Sb", 0.6164, 0.125, 0.3333], ["Sb", 0.8836, 0.375, 0.3333], ["Sb", 0.6164, 0.625, 0.3333], ["Sb", 0.8836, 0.875, 0.3333], ["Ga", 0.0, 0.0, 0.2857], ["In", 0.25, 0.25, 0.2857], ["Ga", 0.0, 0.5, 0.2857], ["In", 0.25, 0.75, 0.2857], ["Ga", 0.5, 0.0, 0.2857], ["In", 0.75, 0.25, 0.2857], ["Ga", 0.5, 0.5, 0.2857], ["In", 0.75, 0.75, 0.2857], ["Sb", 0.1164, 0.375, 0.2381], ["Sb", 0.3836, 0.125, 0.2381], ["Sb", 0.1164, 0.875, 0.2381], ["Sb", 0.3836, 0.625, 0.2381], ["Sb", 0.6164, 0.375, 0.2381], ["Sb", 0.8836, 0.125, 0.2381], ["Sb", 0.6164, 0.875, 0.2381], ["Sb", 0.8836, 0.625, 0.2381], ["Ga", 0.0, 0.25, 0.1905], ["In", 0.25, 0.0, 0.1905], ["Ga", 0.0, 0.75, 0.1905], ["In", 0.25, 0.5, 0.1905], ["Ga", 0.5, 0.25, 0.1905], ["In", 0.75, 0.0, 0.1905], ["Ga", 0.5, 0.75, 0.1905], ["In", 0.75, 0.5, 0.1905], ["Sb", 0.1164, 0.125, 0.1428], ["Sb", 0.3836, 0.375, 0.1428], ["Sb", 0.1164, 0.625, 0.1428], ["Sb", 0.3836, 0.875, 0.1428], ["Sb", 0.6164, 0.125, 0.1428], ["Sb", 0.8836, 0.375, 0.1428], ["Sb", 0.6164, 0.625, 0.1428], ["Sb", 0.8836, 0.875, 0.1428], ["Ga", 0.9969, 0.0005, 0.0951], ["In", 0.2413, 0.2581, 0.0959], ["Ga", 0.0026, 0.4983, 0.0981], ["In", 0.2489, 0.7552, 0.093], ["Ga", 0.5107, 0.9923, 0.0943], ["In", 0.7513, 0.2498, 0.0919], ["Ga", 0.5101, 0.4947, 0.0941], ["In", 0.7385, 0.7634, 0.0917], ["Sb", 0.1047, 0.3789, 0.0474], ["Sb", 0.3749, 0.117, 0.0558], ["Sb", 0.1007, 0.8696, 0.0442], ["Sb", 0.4105, 0.6399, 0.0488], ["Sb", 0.6133, 0.3672, 0.0414], ["Sb", 0.8802, 0.115, 0.0432], ["Sb", 0.6119, 0.884, 0.0356], ["Sb", 0.869, 0.6053, 0.0531], ["Ga", 0.018, 0.2207, 0.0], ["In", 0.2114, 0.0394, 0.0091], ["Ga", 0.9431, 0.7537, 0.0092], ["In", 0.2737, 0.4915, 0.0163], ["Ga", 0.4478, 0.2588, 0.0057], ["In", 0.7335, 0.0349, 0.981], ["Ga", 0.5437, 0.6698, 0.9857], ["In", 0.7515, 0.4955, 0.9924], ["Zr", 0.1656, 0.8086, 0.6804], ["O", 0.8384, 0.1318, 0.8715], ["N", 0.25, 0.6575, 0.7663], ["N", 0.1927, 0.9207, 0.725], ["Zr", 0.1491, 0.2378, 0.9251], ["Zr", 0.2246, 0.0764, 0.8543], ["O", 0.6027, 0.7172, 0.6689], ["Zr", 0.7658, 0.4958, 0.8784], ["Zr", 0.6002, 0.5453, 0.6819], ["O", 0.3311, 0.9978, 0.6538], ["O", 0.5015, 0.5598, 0.9493], ["O", 0.7923, 0.739, 0.6272], ["Zr", 0.7937, 0.2225, 0.8166], ["N", 0.8941, 0.7785, 0.9583], ["Zr", 0.2955, 0.7639, 0.5791], ["N", 0.3847, 0.5364, 0.8752], ["Zr", 0.8287, 0.6338, 0.6926], ["O", 0.0768, 0.182, 0.7215], ["O", 0.4471, 0.3302, 0.901], ["Zr", 0.848, 0.2699, 0.9165], ["O", 0.9869, 0.2785, 0.9483], ["N", 0.5995, 0.8987, 0.6132], ["O", 0.3368, 0.4803, 0.7968], ["O", 0.5311, 0.1399, 0.7662], ["Zr", 0.5905, 0.3252, 0.8594], ["Zr", 0.3963, 0.4409, 0.6342], ["O", 0.394, 0.0774, 0.8446], ["Zr", 0.6392, 0.6629, 0.7828], ["O", 0.4278, 0.5343, 0.6821], ["O", 0.9979, 0.28, 0.5962], ["O", 0.4229, 0.1287, 0.6962], ["O", 0.0784, 0.5077, 0.525], ["Zr", 0.8891, 0.5874, 0.7866], ["N", 0.0402, 0.8742, 0.6497], ["O", 0.8972, 0.9332, 0.5919], ["Zr", 0.1479, 0.7406, 0.7978], ["O", 0.4049, 0.7541, 0.8874], ["N", 0.0556, 0.6015, 0.8019], ["Zr", 0.6226, 0.7459, 0.6009], ["Zr", 0.197, 0.4788, 0.5712], ["Zr", 0.0804, 0.287, 0.8316], ["Zr", 0.3402, 0.998, 0.7195], ["O", 0.2409, 0.1713, 0.5114], ["O", 0.0212, 0.8191, 0.772], ["O", 0.1898, 0.3253, 0.5549], ["O", 0.0888, 0.7079, 0.4905], ["Zr", 0.537, 0.6377, 0.895], ["O", 0.7119, 0.6595, 0.8972], ["N", 0.7709, 0.9802, 0.6674], ["O", 0.0067, 0.378, 0.8719], ["N", 0.2626, 0.1199, 0.7548], ["Zr", 0.9549, 0.2862, 0.7445], ["Zr", 0.0428, 0.2287, 0.6548], ["Zr", 0.1803, 0.5076, 0.7742], ["Zr", 0.1173, 0.1776, 0.5595], ["N", 0.7672, 0.3341, 0.8651], ["N", 0.7191, 0.2677, 0.5382], ["Zr", 0.0514, 0.5361, 0.8613], ["Zr", 0.3571, 0.1558, 0.6412], ["Zr", 0.3586, 0.2859, 0.5454], ["Zr", 0.0852, 0.5285, 0.6589], ["O", 0.802, 0.435, 0.9353], ["O", 0.7253, 0.5282, 0.8082], ["O", 0.3753, 0.7938, 0.8065], ["Zr", 0.8324, 0.5883, 0.5982], ["O", 0.6532, 0.3185, 0.8017], ["O", 0.5066, 0.1243, 0.6128], ["Zr", 0.7306, 0.7696, 0.9393], ["N", 0.5928, 0.8108, 0.7561], ["N", 0.5925, 0.1682, 0.8835], ["O", 0.693, 0.655, 0.9845], ["Zr", 0.4127, 0.4662, 0.7388], ["O", 0.2308, 0.6824, 0.8473], ["O", 0.0463, 0.375, 0.6805], ["O", 0.4556, 0.7382, 0.5998], ["O", 0.3806, 0.8273, 0.6973], ["Zr", 0.8774, 0.8731, 0.7693], ["O", 0.2716, 0.5709, 0.953], ["Zr", 0.4404, 0.1731, 0.9085], ["O", 0.248, 0.2391, 0.8285], ["Zr", 0.0581, 0.9434, 0.594], ["O", 0.2917, 0.1642, 0.5853], ["Zr", 0.6297, 0.4384, 0.5681], ["Zr", 0.4101, 0.888, 0.8518], ["O", 0.2416, 0.3665, 0.9067], ["O", 0.9323, 0.5798, 0.6484], ["O", 0.975, 0.1553, 0.5293], ["O", 0.9064, 0.1998, 0.6845], ["O", 0.5632, 0.4865, 0.5195], ["O", 0.709, 0.0891, 0.5902], ["O", 0.8213, 0.7961, 0.7055], ["Zr", 0.6297, 0.0472, 0.6426], ["O", 0.7185, 0.938, 0.9237], ["O", 0.2728, 0.784, 0.6355], ["O", 0.6544, 0.1558, 0.6902], ["O", 0.9329, 0.0107, 0.7372], ["O", 0.373, 0.3585, 0.4908], ["Zr", 0.3198, 0.0337, 0.5387], ["N", 0.5761, 0.4037, 0.7199], ["O", 0.7929, 0.2377, 0.7508], ["O", 0.1044, 0.3474, 0.7673], ["Zr", 0.7102, 0.4197, 0.7598], ["O", 0.4798, 0.1666, 0.9637], ["O", 0.156, 0.0173, 0.5498], ["Zr", 0.3775, 0.4558, 0.9371], ["O", 0.4265, 0.3021, 0.657], ["O", 0.8072, 0.4332, 0.5796], ["Zr", 0.875, 0.3053, 0.5539], ["Zr", 0.8745, 0.8675, 0.6482], ["Zr", 0.659, 0.8504, 0.7008], ["O", 0.6164, 0.0274, 0.5217], ["O", 0.0786, 0.0991, 0.6145], ["N", 0.0822, 0.6537, 0.9012], ["Zr", 0.9773, 0.0355, 0.8501], ["O", 0.5736, 0.9435, 0.8424], ["N", 0.0842, 0.1617, 0.8762], ["N", 0.4833, 0.6157, 0.7614], ["O", 0.1295, 0.6574, 0.6868], ["N", 0.9548, 0.2162, 0.8015], ["Zr", 0.5881, 0.1653, 0.5577], ["O", 0.2498, 0.4425, 0.723], ["Zr", 0.4321, 0.7715, 0.7493], ["N", 0.1401, 0.1581, 0.9791], ["Zr", 0.104, 0.0347, 0.7529], ["Zr", 0.5916, 0.9911, 0.7823], ["O", 0.4494, 0.3076, 0.8268], ["N", 0.7082, 0.5781, 0.7316], ["Zr", 0.4346, 0.8762, 0.6393], ["O", 0.2795, 0.1424, 0.9101], ["O", 0.6817, 0.5982, 0.5771], ["Zr", 0.2229, 0.2722, 0.7259], ["O", 0.8955, 0.5599, 0.8513], ["O", 0.4417, 0.1454, 0.5308], ["O", 0.7378, 0.5404, 0.6531], ["N", 0.8482, 0.9421, 0.5091], ["O", 0.8667, 0.9489, 0.82], ["O", 0.9018, 0.3709, 0.5007], ["O", 0.2452, 0.6296, 0.553], ["O", 0.5404, 0.951, 0.684], ["O", 0.1842, 0.8046, 0.9404], ["O", 0.2163, 0.2262, 0.6663], ["Zr", 0.6873, 0.046, 0.8739], ["O", 0.4353, 0.9519, 0.766], ["O", 0.2296, 0.4707, 0.6332], ["Zr", 0.5239, 0.2422, 0.7153], ["O", 0.1331, 0.807, 0.5705], ["O", 0.2687, 0.925, 0.8669], ["O", 0.6058, 0.4794, 0.8794], ["N", 0.1076, 0.0194, 0.8136], ["O", 0.5654, 0.7587, 0.9398], ["O", 0.5512, 0.4774, 0.6218], ["O", 0.9077, 0.6683, 0.5535], ["O", 0.7006, 0.0902, 0.8142], ["O", 0.079, 0.5646, 0.5987], ["O", 0.722, 0.9717, 0.7464], ["O", 0.5443, 0.6685, 0.8348], ["O", 0.1709, 0.4421, 0.8334], ["O", 0.0096, 0.9172, 0.8873], ["N", 0.3868, 0.2996, 0.7462], ["O", 0.3539, 0.9166, 0.5797], ["Zr", 0.2482, 0.6847, 0.9103], ["Zr", 0.8024, 0.0931, 0.7116], ["Zr", 0.3777, 0.6294, 0.8218], ["O", 0.3878, 0.9458, 0.4972], ["Zr", 0.0343, 0.796, 0.9226], ["Zr", 0.3246, 0.3901, 0.8522], ["O", 0.5172, 0.31, 0.5675], ["O", 0.7663, 0.1748, 0.949], ["O", 0.3561, 0.4344, 0.5742], ["O", 0.8748, 0.424, 0.7647], ["Zr", 0.7434, 0.9542, 0.5553], ["N", 0.3681, 0.3724, 0.9882], ["Zr", 0.3872, 0.1838, 0.7918], ["O", 0.7013, 0.8032, 0.5474], ["O", 0.8045, 0.7261, 0.7869], ["O", 0.9411, 0.5993, 0.7299], ["Zr", 0.0647, 0.6687, 0.5454]]}, "structure_after_r2scan": {"lattice_angstrom": [[12.697, 0.0, 0.0], [0.0, 12.697, 0.0], [0.0, 0.0, 33.333]], "sites_fractional": [["Ga", 0.9211, 0.0492, 0.4948], ["In", 0.2718, 0.2462, 0.4562], ["Ga", 0.9975, 0.4691, 0.4804], ["In", 0.2139, 0.751, 0.4575], ["Ga", 0.5185, 0.9766, 0.4789], ["In", 0.7468, 0.288, 0.4756], ["Ga", 0.4746, 0.461, 0.4774], ["In", 0.8233, 0.7682, 0.5034], ["Sb", 0.1139, 0.3702, 0.4255], ["Sb", 0.4153, 0.1121, 0.4232], ["Sb", 0.0962, 0.9119, 0.4284], ["Sb", 0.3839, 0.6242, 0.4346], ["Sb", 0.6087, 0.3864, 0.4234], ["Sb", 0.8635, 0.141, 0.4283], ["Sb", 0.6348, 0.8448, 0.436], ["Sb", 0.8971, 0.6299, 0.4392], ["Ga", 0.9971, 0.2471, 0.3796], ["In", 0.2546, 0.0018, 0.3811], ["Ga", 0.0064, 0.7574, 0.3835], ["In", 0.2526, 0.5042, 0.3819], ["Ga", 0.5041, 0.2515, 0.3773], ["In", 0.7394, 0.9899, 0.3843], ["Ga", 0.5048, 0.7536, 0.3832], ["In", 0.7608, 0.5172, 0.384], ["Sb", 0.1164, 0.125, 0.3333], ["Sb", 0.3836, 0.375, 0.3333], ["Sb", 0.1164, 0.625, 0.3333], ["Sb", 0.3836, 0.875, 0.3333], ["Sb", 0.6164, 0.125, 0.3333], ["Sb", 0.8836, 0.375, 0.3333], ["Sb", 0.6164, 0.625, 0.3333], ["Sb", 0.8836, 0.875, 0.3333], ["Ga", 0.0, 0.0, 0.2857], ["In", 0.25, 0.25, 0.2857], ["Ga", 0.0, 0.5, 0.2857], ["In", 0.25, 0.75, 0.2857], ["Ga", 0.5, 0.0, 0.2857], ["In", 0.75, 0.25, 0.2857], ["Ga", 0.5, 0.5, 0.2857], ["In", 0.75, 0.75, 0.2857], ["Sb", 0.1164, 0.375, 0.2381], ["Sb", 0.3836, 0.125, 0.2381], ["Sb", 0.1164, 0.875, 0.2381], ["Sb", 0.3836, 0.625, 0.2381], ["Sb", 0.6164, 0.375, 0.2381], ["Sb", 0.8836, 0.125, 0.2381], ["Sb", 0.6164, 0.875, 0.2381], ["Sb", 0.8836, 0.625, 0.2381], ["Ga", 0.0, 0.25, 0.1905], ["In", 0.25, 0.0, 0.1905], ["Ga", 0.0, 0.75, 0.1905], ["In", 0.25, 0.5, 0.1905], ["Ga", 0.5, 0.25, 0.1905], ["In", 0.75, 0.0, 0.1905], ["Ga", 0.5, 0.75, 0.1905], ["In", 0.75, 0.5, 0.1905], ["Sb", 0.1164, 0.125, 0.1428], ["Sb", 0.3836, 0.375, 0.1428], ["Sb", 0.1164, 0.625, 0.1428], ["Sb", 0.3836, 0.875, 0.1428], ["Sb", 0.6164, 0.125, 0.1428], ["Sb", 0.8836, 0.375, 0.1428], ["Sb", 0.6164, 0.625, 0.1428], ["Sb", 0.8836, 0.875, 0.1428], ["Ga", 0.9968, 0.9993, 0.0947], ["In", 0.2393, 0.2585, 0.0966], ["Ga", 0.0009, 0.4993, 0.098], ["In", 0.2473, 0.7567, 0.0932], ["Ga", 0.5087, 0.9931, 0.095], ["In", 0.7525, 0.2477, 0.0925], ["Ga", 0.5077, 0.4985, 0.0946], ["In", 0.7368, 0.7644, 0.0919], ["Sb", 0.101, 0.3771, 0.0474], ["Sb", 0.3742, 0.1174, 0.0569], ["Sb", 0.1002, 0.8684, 0.0435], ["Sb", 0.4064, 0.6397, 0.0482], ["Sb", 0.6159, 0.3714, 0.0438], ["Sb", 0.878, 0.1121, 0.043], ["Sb", 0.6069, 0.8827, 0.0361], ["Sb", 0.8652, 0.6032, 0.0532], ["Ga", 0.0168, 0.2179, 0.0006], ["In", 0.2123, 0.0382, 0.0098], ["Ga", 0.9402, 0.7518, 0.0097], ["In", 0.2696, 0.4889, 0.0169], ["Ga", 0.4513, 0.2671, 0.0113], ["In", 0.7285, 0.0309, 0.9812], ["Ga", 0.5401, 0.6662, 0.9856], ["In", 0.7501, 0.4939, 0.9917], ["Zr", 0.1716, 0.8019, 0.6811], ["O", 0.8328, 0.1268, 0.8721], ["N", 0.2431, 0.6537, 0.7676], ["N", 0.1868, 0.9178, 0.7253], ["Zr", 0.1463, 0.2333, 0.9257], ["Zr", 0.2223, 0.065, 0.8561], ["O", 0.6039, 0.7144, 0.6675], ["Zr", 0.7577, 0.4896, 0.8779], ["Zr", 0.5973, 0.5398, 0.6812], ["O", 0.326, 0.995, 0.653], ["O", 0.4993, 0.5547, 0.9502], ["O", 0.8032, 0.7311, 0.6301], ["Zr", 0.7868, 0.2165, 0.8168], ["N", 0.8886, 0.7736, 0.9589], ["Zr", 0.2934, 0.7639, 0.5764], ["N", 0.3776, 0.5323, 0.8761], ["Zr", 0.8244, 0.631, 0.6923], ["O", 0.0708, 0.1773, 0.7211], ["O", 0.4486, 0.3291, 0.9036], ["Zr", 0.8456, 0.2639, 0.9166], ["O", 0.9841, 0.2728, 0.9491], ["N", 0.6028, 0.8963, 0.6095], ["O", 0.3312, 0.4765, 0.7974], ["O", 0.5225, 0.1355, 0.7672], ["Zr", 0.5826, 0.318, 0.8601], ["Zr", 0.3931, 0.4404, 0.6331], ["O", 0.3773, 0.0528, 0.8336], ["Zr", 0.6308, 0.6576, 0.7824], ["O", 0.4258, 0.5315, 0.6819], ["O", 0.9956, 0.2783, 0.597], ["O", 0.4202, 0.1259, 0.6952], ["O", 0.0746, 0.5062, 0.5249], ["Zr", 0.8805, 0.5837, 0.7864], ["N", 0.0437, 0.8681, 0.6503], ["O", 0.8992, 0.9306, 0.5948], ["Zr", 0.1367, 0.7315, 0.7991], ["O", 0.4013, 0.7452, 0.8876], ["N", 0.0493, 0.5931, 0.8029], ["Zr", 0.618, 0.7399, 0.6001], ["Zr", 0.1911, 0.4765, 0.571], ["Zr", 0.0759, 0.2773, 0.8321], ["Zr", 0.3326, 0.9972, 0.7183], ["O", 0.2373, 0.171, 0.5108], ["O", 0.0148, 0.8191, 0.7745], ["O", 0.1857, 0.3241, 0.5545], ["O", 0.0834, 0.7028, 0.4895], ["Zr", 0.531, 0.6321, 0.8951], ["O", 0.707, 0.6529, 0.8974], ["N", 0.7666, 0.9774, 0.6681], ["O", 0.0003, 0.3667, 0.8731], ["N", 0.2549, 0.1179, 0.7526], ["Zr", 0.9493, 0.2826, 0.7444], ["Zr", 0.0385, 0.2237, 0.6555], ["Zr", 0.1754, 0.5015, 0.7748], ["Zr", 0.1145, 0.1766, 0.5601], ["N", 0.7577, 0.3263, 0.8659], ["N", 0.7152, 0.2682, 0.5389], ["Zr", 0.0426, 0.5261, 0.862], ["Zr", 0.3538, 0.1547, 0.6405], ["Zr", 0.3553, 0.287, 0.5449], ["Zr", 0.0841, 0.5229, 0.6595], ["O", 0.7973, 0.4305, 0.9352], ["O", 0.7193, 0.5223, 0.808], ["O", 0.3754, 0.7936, 0.8069], ["Zr", 0.8354, 0.5829, 0.5995], ["O", 0.6466, 0.3134, 0.8019], ["O", 0.5029, 0.1211, 0.6124], ["Zr", 0.7254, 0.7643, 0.9389], ["N", 0.5865, 0.8051, 0.7554], ["N", 0.5788, 0.1575, 0.8855], ["O", 0.689, 0.651, 0.9848], ["Zr", 0.4075, 0.4636, 0.7386], ["O", 0.2293, 0.6866, 0.8476], ["O", 0.0469, 0.3696, 0.6823], ["O", 0.4546, 0.737, 0.5981], ["O", 0.3677, 0.8208, 0.6956], ["Zr", 0.8703, 0.869, 0.7703], ["O", 0.2662, 0.567, 0.9541], ["Zr", 0.4413, 0.177, 0.918], ["O", 0.2436, 0.2331, 0.8293], ["Zr", 0.0576, 0.9415, 0.5954], ["O", 0.2884, 0.164, 0.5848], ["Zr", 0.6304, 0.4361, 0.5678], ["Zr", 0.4045, 0.8845, 0.8535], ["O", 0.2396, 0.3616, 0.9078], ["O", 0.9295, 0.5648, 0.6509], ["O", 0.9699, 0.1562, 0.5306], ["O", 0.9004, 0.1976, 0.6859], ["O", 0.5638, 0.4848, 0.5194], ["O", 0.704, 0.0871, 0.5898], ["O", 0.8171, 0.7945, 0.7071], ["Zr", 0.6271, 0.043, 0.6421], ["O", 0.7117, 0.9334, 0.9243], ["O", 0.2712, 0.7801, 0.6329], ["O", 0.6486, 0.1507, 0.6904], ["O", 0.9261, 0.0054, 0.7376], ["O", 0.3722, 0.3584, 0.4906], ["Zr", 0.3163, 0.0339, 0.5378], ["N", 0.5708, 0.4007, 0.7203], ["O", 0.7862, 0.2365, 0.7516], ["O", 0.0998, 0.3414, 0.7677], ["Zr", 0.7055, 0.4127, 0.7599], ["O", 0.492, 0.1713, 0.9715], ["O", 0.1534, 0.0176, 0.5499], ["Zr", 0.3734, 0.4536, 0.938], ["O", 0.4193, 0.301, 0.6551], ["O", 0.8077, 0.4304, 0.5805], ["Zr", 0.8734, 0.3025, 0.554], ["Zr", 0.8774, 0.865, 0.65], ["Zr", 0.6563, 0.8463, 0.7013], ["O", 0.6101, 0.0245, 0.5215], ["O", 0.0758, 0.0971, 0.6152], ["N", 0.0772, 0.6466, 0.9002], ["Zr", 0.9725, 0.0295, 0.8508], ["O", 0.5666, 0.9381, 0.8433], ["N", 0.0812, 0.1546, 0.8778], ["N", 0.4755, 0.6129, 0.7618], ["O", 0.1299, 0.6519, 0.6868], ["N", 0.9491, 0.2105, 0.8016], ["Zr", 0.5829, 0.1652, 0.5577], ["O", 0.244, 0.4415, 0.723], ["Zr", 0.4242, 0.7697, 0.7487], ["N", 0.1406, 0.1575, 0.9803], ["Zr", 0.0987, 0.0305, 0.7535], ["Zr", 0.5826, 0.9871, 0.7828], ["O", 0.4419, 0.3023, 0.828], ["N", 0.7047, 0.5742, 0.7317], ["Zr", 0.4282, 0.873, 0.638], ["O", 0.2844, 0.1399, 0.9105], ["O", 0.6852, 0.5946, 0.578], ["Zr", 0.2151, 0.2704, 0.7247], ["O", 0.8886, 0.5513, 0.8513], ["O", 0.438, 0.1461, 0.5302], ["O", 0.7357, 0.5354, 0.653], ["N", 0.8455, 0.9361, 0.5133], ["O", 0.8601, 0.9469, 0.8208], ["O", 0.8979, 0.3718, 0.5009], ["O", 0.2394, 0.6278, 0.5525], ["O", 0.5364, 0.9415, 0.6807], ["O", 0.1747, 0.794, 0.9422], ["O", 0.211, 0.2217, 0.6658], ["Zr", 0.6794, 0.0397, 0.8746], ["O", 0.4331, 0.9442, 0.7604], ["O", 0.2251, 0.4681, 0.6326], ["Zr", 0.5192, 0.2371, 0.7168], ["O", 0.1327, 0.8062, 0.5686], ["O", 0.268, 0.9213, 0.8757], ["O", 0.5988, 0.473, 0.8788], ["N", 0.1055, 0.0163, 0.8148], ["O", 0.5612, 0.7542, 0.9399], ["O", 0.5489, 0.475, 0.6214], ["O", 0.9047, 0.6713, 0.5524], ["O", 0.6922, 0.0862, 0.8152], ["O", 0.0709, 0.5629, 0.5987], ["O", 0.7132, 0.9689, 0.7473], ["O", 0.5392, 0.6612, 0.8353], ["O", 0.1641, 0.4348, 0.8343], ["O", 0.0034, 0.911, 0.8877], ["N", 0.3807, 0.2965, 0.7454], ["O", 0.3525, 0.9165, 0.5789], ["Zr", 0.2424, 0.6793, 0.9107], ["Zr", 0.7965, 0.0897, 0.712], ["Zr", 0.3716, 0.6283, 0.8223], ["O", 0.3838, 0.9454, 0.4965], ["Zr", 0.0276, 0.7884, 0.9227], ["Zr", 0.3184, 0.3866, 0.8528], ["O", 0.5134, 0.3099, 0.5677], ["O", 0.7641, 0.1701, 0.9497], ["O", 0.3511, 0.4348, 0.5733], ["O", 0.8709, 0.4222, 0.7627], ["Zr", 0.7267, 0.9493, 0.5562], ["N", 0.3656, 0.3701, 0.9891], ["Zr", 0.3758, 0.1811, 0.792], ["O", 0.6992, 0.7936, 0.5478], ["O", 0.7971, 0.7234, 0.7887], ["O", 0.9361, 0.6068, 0.7313], ["Zr", 0.0646, 0.6676, 0.5451]]}, "definitions": "The barrier for holes is the channel's valence edge less the insulator's, and that for electrons is the insulator's conduction edge less the channel's. By our own rule, the glass's valence edge passes over one filled level for every 20 anions, which in oxides usually puts it 0.2 to 0.7 eV under the highest, and with nitrogen can put it further. Its conduction edge passes over up to as many empty levels that are spread over fewer than ten atoms.", "notes_on_the_results": {"caveats": ["The channel has next to no gap in this calculation, and any that the real one has would lower the barrier for electrons."]}, "run_times": ["r²SCAN and HSE06 on the channel's crystal in our DFT code (8 atoms): 296 s on 16 vCPUs (Intel Xeon).", "melt, quench and vibrations of the glass with PET-MAD, 6 runs (101 atoms): 2,112 to 2,162 s each on 4 vCPUs (AMD EPYC).", "r²SCAN relaxation of the glass in our DFT code, 6 runs (101 atoms): 88 to 740 s each on 16 vCPUs (AMD EPYC).", "levels of the glass in our DFT code, once with HSE06 and twice with dielectric-dependent PBE0, 6 runs (101 atoms): 194 to 850 s each on 16 vCPUs (AMD EPYC, Intel Xeon).", "melt and quench of the insulator on the channel with PET-MAD, 10 runs (265 atoms): 562 to 1,323 s each on 16 vCPUs (AMD EPYC, Intel Xeon).", "r²SCAN relaxation of the stack in our DFT code, 10 runs (265 atoms): 295 to 1,290 s each on 16 vCPUs (AMD EPYC, Intel Xeon)."]}